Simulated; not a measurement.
{"material": "ZrO2 with Y on 12.5% of the cation sites and compensating vacancies on 3.12% of the O sites, with the dopants in quasi-random arrangement 3, stress-free", "series": ["ZrO2 with 4 Y on cation sites and 2 anion vacancies, in a cell of 32 formula units, stress-free: the dopants' arrangement changes", "ZrO2 with 4 X on cation sites and 2 anion vacancies, in a cell of 32 formula units, with the dopants in quasi-random arrangement 3, stress-free: the element X changes", "ZrO2 with 2n Y on cation sites and n anion vacancies, in a cell of 32 formula units, with the dopants in quasi-random arrangement 3, stress-free: the number n changes"], "method": "Plane-wave PAW DFT in our DFT code, with static nuclei, in a neutral periodic cell of 32 formula units, Zr28Y4O62. Structures were searched with the learned potential PET-MAD, which also proposed the steps, and relaxed on r²SCAN+rVV10's forces at the k-point (¼, ¼, ¼). Values in r²SCAN, PBEsol and LDA are each relaxed again in that functional, on its own lattice, and HSE06's are single points on the r²SCAN+rVV10 structures. Energies, gaps and charges are taken on four k-points that include Γ, after a search for lower electronic states, which also tries spin in the main method, and in the others if the gap is narrow. A gap is between the last filled and the first empty level there, a defect's included. The smooth cutoff is centred at 570 eV, or 510 eV in HSE06. The cell's edges are free and its angles held, but for the monoclinic phase's own. The polar phase's long axis is a, its polar and spacer layers alternate along b, and its polar axis is c. Space groups are those of the pure oxides. Each phase was tested for a plateau by relaxing its atoms further, towards 0.001 eV/Å, and then its cell if they moved, and any fall of over 0.5 meV per formula unit was kept. The cations are in one fixed quasi-random arrangement. Coordinations are Hoppe's effective ones, with their weighted bond lengths. PET-MAD tried each compensating vacancy or guest anion on each site in turn, separately in each stress-free phase. With several such vacancies that reaches only a few of their arrangements, so a phase's lowest one may lie several to tens of meV per formula unit under the one that is given. The search for the tetragonal phase leans against forms in which Hf and Zr lose their eighth bond, and of two searches for a sevenfold phase, one that keeps it whole is preferred to one that half collapses. Two cells' levels are lined up by the mean electrostatic potential at their O atoms. There is no vibrational, surface or interface energy.", "known_errors": ["The checks against measurements give mean differences, for r²SCAN+rVV10 unless another method is named. Our marks were set beforehand. A value's is in brackets, and changes between compositions or stresses have to be within 50% of their size, with 80% going the right way.", "The polar phase's lattice constants, against measured ones of HfO2 with Ce, Y or Zr and of ZrO2: 0.6% off on 16 values (mark 1%). This met our marks.", "The HSE06 gap, against a film of Hf0.5Zr0.5O2: 6% too high on 1 value (mark 10%). This met our marks.", "The tetragonal phase's energy over the monoclinic's at 0 K, against the heats of that change in hot HfO2 and ZrO2: 28% too high on 2 values (mark 30%); the change is 98% off. This missed our marks.", "Whether the dopants with which one lab found a high remanent polarisation (Y, La, Sr, Ba, Nd, Sm and Er) favour polar over monoclinic HfO2, at 6.25%, more than those with a low one (Al, Ga, In, Mg, Co and Ni): 42 of 42 pairs go the right way. This met our marks. The order within either group wasn't tested.", "Which way HfO2's phases move with more Y, Sr, Ba, Mg or Ce, against experiment: 5 of 6 go the right way. This met our marks. The wrong one is Mg's.", "Other dopants weren't checked, nor the effects of vacancies or strain.", "VASP's r²SCAN+rVV10 differs by 6% on 23 energies (of 36 meV per formula unit on average).", "In undoped crystals, on 33 energies (of 47 meV per formula unit on average), the differences from the RPA are 6% for r²SCAN+rVV10, 33% for r²SCAN, 13% for PBEsol, 35% for LDA and 50% for HSE06.", "A doped cell's stress-free phases are searched twice, the second time harder. So a lower form may remain.", "Another quasi-random arrangement of the dopants changed 84 energies between phases by 24% on average, and 28 meV per formula unit at most."], "energy_over_the_polar_phase_meV_per_formula_unit": {"monoclinic (P2₁/c)": {"r²SCAN+rVV10": -12.4, "r²SCAN": -29.0, "PBEsol": -32.0, "LDA": -17.1, "HSE06": -43.8, "methods_agree_on_the_sign": "yes"}, "antipolar orthorhombic (Pbca)": {"r²SCAN+rVV10": -2.2, "r²SCAN": 0.1, "PBEsol": -2.1, "LDA": -4.4, "HSE06": 0.7, "methods_agree_on_the_sign": "too close to tell"}, "tetragonal (P4₂/nmc)": {"r²SCAN+rVV10": -42.6, "r²SCAN": -35.0, "PBEsol": -40.4, "LDA": -61.8, "HSE06": -35.4, "methods_agree_on_the_sign": "yes"}}, "lowest_of_these": {"r²SCAN+rVV10": "tetragonal", "r²SCAN": "tetragonal", "PBEsol": "tetragonal", "LDA": "tetragonal", "HSE06": "monoclinic"}, "changes": {"from": "ZrO2 with Y on 12.5% of the cation sites and compensating vacancies on 3.12% of the O sites, stress-free", "the polar phase's own energy, in meV per formula unit": {"r²SCAN+rVV10": -16.1, "r²SCAN": -14.0, "PBEsol": -12.9, "LDA": -15.7, "HSE06": -12.4, "methods_agree_on_the_sign": "yes"}, "the monoclinic (P2₁/c) phase's energy over the polar phase's, in meV per formula unit": {"r²SCAN+rVV10": 17.0, "r²SCAN": 13.5, "PBEsol": 11.0, "LDA": 14.1, "HSE06": 10.4, "methods_agree_on_the_sign": "yes", "note": "In the other case a lower cell wasn't counted."}, "the antipolar orthorhombic (Pbca) phase's energy over the polar phase's, in meV per formula unit": {"r²SCAN+rVV10": 16.4, "r²SCAN": 15.2, "PBEsol": 12.9, "LDA": 16.3, "HSE06": 14.0, "methods_agree_on_the_sign": "yes", "note": "In the other case a lower cell wasn't counted."}, "the tetragonal (P4₂/nmc) phase's energy over the polar phase's, in meV per formula unit": {"r²SCAN+rVV10": 11.1, "r²SCAN": 8.6, "PBEsol": 8.6, "LDA": 11.7, "HSE06": 7.1, "methods_agree_on_the_sign": "yes", "note": "In the other case a lower cell wasn't counted."}, "the polar phase's gap, in eV": {"r²SCAN+rVV10": 0.15, "r²SCAN": 0.12, "PBEsol": 0.1, "LDA": 0.1, "HSE06": 0.13, "methods_agree_on_the_sign": "yes", "note": "In the other case a lower cell wasn't counted."}, "the polar phase's last filled and first empty levels, in eV": {"HSE06": [0.01, 0.14]}}, "phases": {"polar orthorhombic (Pca2₁)": {"search": "PET-MAD relaxed 235 starts, of which 182 kept this phase, and r²SCAN+rVV10 refined 18.", "r²SCAN+rVV10": {"a_b_c_A": [5.267, 5.109, 5.133], "volume_per_cation_site_A3": 34.53, "by_element": {"Y": {"coordination": 6.9, "bond_A": 2.292, "bader_charge_e": 2.25}, "Zr": {"coordination": 6.5, "bond_A": 2.138, "bader_charge_e": 2.68}, "O": {"coordination": 3.3, "bond_A": 2.151, "bader_charge_e": -1.36}}, "mean_anion_shifts_from_fluorite_A": {"tetragonal_along_a": 0.304, "polar_along_c": 0.23, "antipolar_along_c": 0.223}, "rms_shift_from_the_pure_phase_A": 0.21}, "r²SCAN": {"a_b_c_A": [5.283, 5.12, 5.147]}, "PBEsol": {"a_b_c_A": [5.253, 5.098, 5.12]}, "LDA": {"a_b_c_A": [5.204, 5.063, 5.08]}, "gap_eV": {"r²SCAN+rVV10": 4.02, "r²SCAN": 4.05, "PBEsol": 3.56, "LDA": 3.54, "HSE06": 5.09}, "lowest_sites_found": [{"what": "anion vacancy", "bonded_sites": ["Zr", "Zr", "Zr"], "nearest_dopant_A": 3.5, "nearest_vacancy_A": 3.0}, {"what": "anion vacancy", "bonded_sites": ["Zr", "Zr", "Zr"], "nearest_dopant_A": 4.2, "nearest_vacancy_A": 3.0}]}, "monoclinic (P2₁/c)": {"search": "PET-MAD relaxed 171 starts, of which 171 kept this phase, and r²SCAN+rVV10 refined 18.", "r²SCAN+rVV10": {"a_b_c_A": [5.342, 5.189, 5.232], "angles_deg": [90.0, 90.0, 99.0], "volume_per_cation_site_A3": 35.81, "by_element": {"Y": {"coordination": 6.3, "bond_A": 2.246, "bader_charge_e": 2.23}, "Zr": {"coordination": 6.5, "bond_A": 2.138, "bader_charge_e": 2.67}, "O": {"coordination": 3.4, "bond_A": 2.148, "bader_charge_e": -1.35}}}, "r²SCAN": {"a_b_c_A": [5.365, 5.207, 5.235], "angles_deg": [90.0, 90.0, 99.1]}, "PBEsol": {"a_b_c_A": [5.332, 5.183, 5.22], "angles_deg": [90.0, 90.0, 99.4]}, "LDA": {"a_b_c_A": [5.283, 5.142, 5.185], "angles_deg": [90.0, 90.0, 99.3]}, "gap_eV": {"r²SCAN+rVV10": 4.03, "r²SCAN": 4.11, "PBEsol": 3.62, "LDA": 3.56, "HSE06": 5.14}, "last_filled_and_first_empty_levels'_shifts_from_the_polar_phase_eV": {"HSE06": [-0.06, -0.01]}, "lowest_sites_found": [{"what": "anion vacancy", "bonded_sites": ["Y", "Y", "Zr"], "nearest_dopant_A": 2.1, "nearest_vacancy_A": 5.7}, {"what": "anion vacancy", "bonded_sites": ["Zr", "Zr", "Zr"], "nearest_dopant_A": 3.8, "nearest_vacancy_A": 5.7}]}, "antipolar orthorhombic (Pbca)": {"search": "PET-MAD relaxed 171 starts, of which 171 kept this phase, and r²SCAN+rVV10 refined 18.", "r²SCAN+rVV10": {"a_b_c_A": [5.248, 5.102, 5.136], "volume_per_cation_site_A3": 34.38, "by_element": {"Y": {"coordination": 6.8, "bond_A": 2.29, "bader_charge_e": 2.25}, "Zr": {"coordination": 6.6, "bond_A": 2.143, "bader_charge_e": 2.68}, "O": {"coordination": 3.4, "bond_A": 2.155, "bader_charge_e": -1.36}}}, "r²SCAN": {"a_b_c_A": [5.259, 5.113, 5.152]}, "PBEsol": {"a_b_c_A": [5.234, 5.09, 5.124]}, "LDA": {"a_b_c_A": [5.188, 5.057, 5.078]}, "gap_eV": {"r²SCAN+rVV10": 4.15, "r²SCAN": 4.15, "PBEsol": 3.64, "LDA": 3.68, "HSE06": 5.24}, "last_filled_and_first_empty_levels'_shifts_from_the_polar_phase_eV": {"HSE06": [-0.07, 0.07]}, "lowest_sites_found": [{"what": "anion vacancy", "bonded_sites": ["Y", "Zr", "Zr"], "nearest_dopant_A": 2.1, "nearest_vacancy_A": 2.7}, {"what": "anion vacancy", "bonded_sites": ["Zr", "Zr", "Zr"], "nearest_dopant_A": 4.4, "nearest_vacancy_A": 2.7}]}, "tetragonal (P4₂/nmc)": {"search": "PET-MAD relaxed 171 starts, of which 171 kept this phase, and r²SCAN+rVV10 refined 18.", "r²SCAN+rVV10": {"a_b_c_A": [5.131, 5.131, 5.149], "volume_per_cation_site_A3": 33.89, "by_element": {"Y": {"coordination": 7.9, "bond_A": 2.339, "bader_charge_e": 2.27}, "Zr": {"coordination": 6.7, "bond_A": 2.153, "bader_charge_e": 2.69}, "O": {"coordination": 3.5, "bond_A": 2.171, "bader_charge_e": -1.36}}, "rms_shift_from_the_pure_phase_A": 0.23, "share_of_Hf_and_Zr_with_eight_bonds_of_those_that_vacancies_allow": 0.86}, "r²SCAN": {"a_b_c_A": [5.144, 5.143, 5.169]}, "PBEsol": {"a_b_c_A": [5.117, 5.117, 5.131]}, "LDA": {"a_b_c_A": [5.072, 5.072, 5.082]}, "gap_eV": {"r²SCAN+rVV10": 4.46, "r²SCAN": 4.45, "PBEsol": 3.93, "LDA": 4.04, "HSE06": 5.59}, "last_filled_and_first_empty_levels'_shifts_from_the_polar_phase_eV": {"HSE06": [-0.02, 0.48]}, "lowest_sites_found": [{"what": "anion vacancy", "bonded_sites": ["Zr", "Zr", "Zr", "Zr"], "nearest_dopant_A": 4.0, "nearest_vacancy_A": 6.3}, {"what": "anion vacancy", "bonded_sites": ["Zr", "Zr", "Zr", "Zr"], "nearest_dopant_A": 4.0, "nearest_vacancy_A": 6.3}]}, "non-polar orthorhombic (Pbcn)": {"search": "PET-MAD relaxed 387 starts, of which 0 kept this phase, and r²SCAN+rVV10 refined 2.", "not_found": "In r²SCAN+rVV10 it relaxed to a structure nearer to the tetragonal phase. It ended 0.18 Å rms from the pure tetragonal phase, with 0 atoms over 0.7 Å from its sites, and 12% of the way to the polar phase. That end lies at -25.1 meV per formula unit from the polar phase."}}, "r²SCAN+rVV10_structure_of_the_polar_phase": {"cell_A": [[10.534, 0.0, 0.0], [0.0, 10.218, 0.0], [0.0, 0.0, 10.266]], "fractional_positions": {"Y": "0.0061 0.0042 0.0022; 0.2626 0.2396 0.5087; 0.2383 0.5084 0.2508; 0.7474 0.0027 0.7548", "Zr": "0.0095 0.0179 0.4987; 0.9844 0.2451 0.2480; 0.9882 0.2420 0.7589; 0.0155 0.5053 0.9990; 0.0180 0.5091 0.4971; 0.9917 0.7341 0.2342; 0.9795 0.7221 0.7477; 0.2347 0.0126 0.2529; 0.2554 0.0087 0.7666; 0.2655 0.2453 0.0031; 0.2354 0.5057 0.7488; 0.2659 0.7429 0.9941; 0.2649 0.7434 0.4965; 0.5152 0.0118 0.0018; 0.5213 0.0125 0.4973; 0.4818 0.2418 0.2492; 0.4914 0.2423 0.7523; 0.5141 0.5095 0.0021; 0.5117 0.5078 0.4954; 0.4830 0.7469 0.2495; 0.4818 0.7413 0.7450; 0.7348 0.0130 0.2423; 0.7631 0.2464 0.0011; 0.7647 0.2446 0.5019; 0.7337 0.5110 0.2509; 0.7305 0.5018 0.7490; 0.7599 0.7412 0.9963; 0.7496 0.7391 0.5036", "O": "0.1358 0.1427 0.1289; 0.1113 0.1461 0.3756; 0.1315 0.0979 0.6350; 0.1263 0.1484 0.8752; 0.0629 0.4066 0.1711; 0.1772 0.4215 0.4407; 0.0682 0.4059 0.6766; 0.1850 0.4126 0.9306; 0.1280 0.6530 0.1146; 0.1088 0.6536 0.3744; 0.1306 0.6487 0.6239; 0.1115 0.6365 0.8700; 0.0677 0.9087 0.1967; 0.1636 0.9043 0.4381; 0.1636 0.8895 0.9003; 0.3827 0.1025 0.1276; 0.3718 0.1018 0.3758; 0.3974 0.0991 0.6349; 0.3712 0.1132 0.8828; 0.3223 0.3331 0.1751; 0.4341 0.3463 0.4221; 0.3188 0.3367 0.6973; 0.4372 0.3436 0.9335; 0.3892 0.6186 0.1190; 0.3707 0.6169 0.3775; 0.3817 0.6055 0.6250; 0.3631 0.6102 0.8731; 0.3158 0.8474 0.1683; 0.4285 0.8496 0.4234; 0.3138 0.8428 0.6704; 0.4182 0.8576 0.9077; 0.6300 0.1480 0.1243; 0.6210 0.1441 0.3731; 0.6359 0.1452 0.6214; 0.6168 0.1431 0.8777; 0.5677 0.4151 0.1813; 0.6856 0.4157 0.4306; 0.5655 0.4082 0.6758; 0.6821 0.4130 0.9281; 0.6369 0.6482 0.1268; 0.6125 0.6459 0.3756; 0.6318 0.6377 0.6257; 0.6106 0.6462 0.8743; 0.5693 0.9118 0.1795; 0.6952 0.9050 0.4149; 0.5906 0.8843 0.6548; 0.6685 0.9028 0.9369; 0.8764 0.1179 0.1314; 0.8669 0.1016 0.3787; 0.8930 0.1217 0.6250; 0.8670 0.1230 0.8798; 0.8145 0.3483 0.1772; 0.9278 0.3495 0.4207; 0.8165 0.3432 0.6784; 0.9302 0.3478 0.9252; 0.8818 0.6061 0.1209; 0.8636 0.6389 0.3732; 0.8725 0.6043 0.6267; 0.8651 0.6075 0.8730; 0.8315 0.8524 0.1563; 0.9084 0.8553 0.5879; 0.8990 0.8555 0.8673"}}, "run_times": ["one phase's search with PET-MAD, and its r²SCAN+rVV10 relaxations in our DFT code, 5 runs (94 atoms): 1,153 to 2,672 s each on 4 vCPUs (AMD EPYC).", "one phase's search with PET-MAD, and its r²SCAN+rVV10 relaxations in our DFT code, 5 runs (94 atoms): 2,597 to 7,426 s each on 8 vCPUs (AMD EPYC, Intel Xeon).", "tighter r²SCAN+rVV10 relaxations of the phases in our DFT code, 4 runs (94 atoms): 52 to 143 s each on 8 vCPUs (AMD EPYC, Intel Xeon).", "r²SCAN+rVV10 single points in our DFT code, with a search for lower electronic states and Bader charges (94 atoms): 544 s on 16 vCPUs (Intel Xeon).", "the phases, bands and saddle relaxed again in r²SCAN, in our DFT code, with steps from PET-MAD (94 atoms): 602 s on 8 vCPUs (Intel Xeon).", "tighter r²SCAN relaxations of the phases in our DFT code (94 atoms): 539 s on 8 vCPUs (Intel Xeon).", "r²SCAN single points in our DFT code, with a search for lower electronic states (94 atoms): 170 s on 16 vCPUs (Intel Xeon).", "the phases, bands and saddle relaxed again in PBEsol, in our DFT code, with steps from PET-MAD (94 atoms): 202 s on 8 vCPUs (Intel Xeon).", "tighter PBEsol relaxations of the phases in our DFT code (94 atoms): 333 s on 8 vCPUs (Intel Xeon).", "PBEsol single points in our DFT code, with a search for lower electronic states (94 atoms): 48 s on 16 vCPUs (Intel Xeon).", "the phases, bands and saddle relaxed again in LDA, in our DFT code, with steps from PET-MAD (94 atoms): 344 s on 8 vCPUs (Intel Xeon).", "tighter LDA relaxations of the phases in our DFT code (94 atoms): 515 s on 8 vCPUs (Intel Xeon).", "LDA single points in our DFT code, with a search for lower electronic states (94 atoms): 46 s on 16 vCPUs (Intel Xeon).", "HSE06 single points in our DFT code, with a search for lower electronic states (94 atoms): 1,559 s on 16 vCPUs (Intel Xeon)."]}